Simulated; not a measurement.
{"material": "amorphous Hf₈₅Mg₁₀Al₅ oxide", "family": "amorphous high-κ oxides", "design": {"base": "Hf", "second": "Al", "second_percent": 5, "third": "Mg", "third_percent": 10, "fourth": null, "fourth_percent": 0, "nitrogen": 0}, "nominal_atomic_percent": {"Al": 1.74, "Hf": 29.57, "Mg": 3.48, "O": 65.22}, "method": "The learned potential PET-MAD-S 1.6 cooled 6 melts of about 100 atoms (starting temperature 4200 to 4500 K) at 92 to 99 K/ps, with its pressure corrected to DFT's, to 45% of their starting temperature, and then to 300 K in a few ps. r²SCAN+rVV10 then relaxed each glass's atoms and volume at 0 K. Springs kept the hot anions from pairing. So fast a quench leaves more disorder than a real glass has, and the composition may really crystallise or unmix. VASP then calculated the cells in r²SCAN+rVV10 at one k-point, without spin. A cell counts as relaxed if no force is over 0.15 eV/Å. A learned potential proposes how the ions follow a strain or a field, and directions in which it slides are pinned. That can leave one cell's modulus a fifth too high. The moduli are Voigt's averages, an upper bound. Neighbours are counted within 1.32 times the cation's usual distance to its three nearest anions, and their means are over the cations. The mean bond length averages each kind of bond's median. The formation energy is from the elements' crystals and molecules, whose runs had their own cutoff and k-meshes, with no correction. The electrons' responses are plain r²SCAN's. The spectrum is of independent electrons on a finer mesh, with the empty bands raised by HSE06's shift. Tauc's line is fitted where α is 30,000 to 200,000 per cm, and no gap is given where it ends well below the cells' lowest transitions. The index is at 633 nm, from ε∞ in a finite field, with that spectrum's dispersion.", "check_against_measurements": {"summary": "Against measurements on dense films and bulk glasses of oxides and oxynitrides, this method's mean error, and its root-mean-square error in a change, were: density 1% low and 5% (45 cases); Young's modulus 18% low and 21% (29 cases); index 1% high and 3% (34 cases); dielectric constant κ 3% low and 37% (76 cases); Tauc gap 13% low and 23% (31 cases, and 1 with no value). Over amorphous materials of all sorts, they were 1% high and 2% for 50 bond lengths, and 1% high and 13% for 53 coordination numbers. No formation energy or thermal conductivity was compared.", "properties": {"density": {"bar": "met", "least_change_taken_as_resolved": "12%"}, "Young's modulus": {"bar": "missed, with an error in a change of 21% (23% among films), against a bar of 11% and 64% for predicting no change", "least_change_taken_as_resolved": "26%"}, "refractive index": {"bar": "missed, with an error in a change of 4.1% among films, against a bar of 3.5% and 19% for predicting no change", "least_change_taken_as_resolved": "7%"}, "dielectric constant κ": {"bar": "missed, with an error in a change of 37% (45% among films), against a bar of 15% and 90% for predicting no change", "least_change_taken_as_resolved": "57%"}, "Tauc gap": {"bar": "missed, with an error in a change of 23%, against a bar of 9% and 39% for predicting no change", "least_change_taken_as_resolved": "26%"}, "mean bond length": {"bar": "missed, with an error in a change of 2.7% among films, against a bar of 2% and 22% for predicting no change", "least_change_taken_as_resolved": "4%"}, "mean coordination number": {"bar": "missed, with an error in a change of 13% (15% among films), against a bar of 10% and 69% for predicting no change", "least_change_taken_as_resolved": "17%"}}}, "density_g_per_cm3": {"mean": 8.935, "standard_error": 0.036, "cells": 6}, "youngs_modulus_gpa": {"mean": 156.811, "standard_error": 6.981, "cells": 6}, "refractive_index": {"mean": 2.06, "standard_error": 0.005, "cells": 4}, "static_dielectric_constant": {"mean": 18.776, "standard_error": 0.158, "cells": 4}, "tauc_gap_ev": {"mean": 5.52, "standard_error": 0.044, "cells": 4}, "mean_coordination": {"mean": 6.284, "standard_error": 0.041, "cells": 6}, "mean_bond_length_angstrom": {"mean": 2.095, "standard_error": 0.004, "cells": 6}, "formation_energy_ev_per_atom": {"mean": -3.661, "standard_error": 0.004, "cells": 6}, "reuss_lower_bound_on_youngs_modulus_gpa": 141.756, "neighbours": {"Al": {"O": {"number": 5.0, "median_distance_angstrom": 1.86}}, "Hf": {"O": {"number": 6.463, "median_distance_angstrom": 2.109}}, "Mg": {"O": {"number": 5.381, "median_distance_angstrom": 2.06}}, "O": {"Al": {"number": 0.128, "median_distance_angstrom": 1.86}, "Hf": {"number": 2.933, "median_distance_angstrom": 2.109}, "Mg": {"number": 0.29, "median_distance_angstrom": 2.06}}}, "spectrum": {"note": "Near and below the gap it includes the defect states that so fast a quench leaves.", "photon_energy_ev": [4.5, 5.0, 5.5, 6.0, 6.5, 7.0, 7.5, 8.0, 8.5], "epsilon_2": [0.0, 0.0, 0.02, 0.306, 1.104, 2.547, 3.937, 4.881, 5.251]}, "notes_on_the_results": {"remarks": ["HSE06's highest filled and lowest empty levels at Γ, which may be a defect's, lie 5.62, 5.52, 5.49, 5.17 eV apart in the cells. It puts the six levels on each side of the gap 1.11 eV further apart, on average, than r²SCAN does.", "Tauc's line is fitted to the cells' mean r²SCAN spectrum of independent electrons, raised by that much, where α is 30,000 to 200,000 cm⁻¹. α first reaches 10,000 cm⁻¹ at 5.75 eV and 100,000 cm⁻¹ at 6.35 eV.", "The cells' own indices are 2.054, 2.076, 2.057, 2.053, and those cells' mean density is 8.947 g/cm³."]}, "run_times": ["melt and quench on the learned potential PET-MAD-S 1.6 (with VASP's single points, to correct its pressure), 6 runs (98 to 101 atoms): 2,801 to 7,864 s each on 4 vCPUs (AMD EPYC, Intel Xeon).", "r²SCAN+rVV10 relaxation in VASP, 6 runs (98 to 101 atoms): 353 to 877 s each on 16 vCPUs (AMD EPYC, Intel Xeon).", "r²SCAN response to a field in VASP, 4 runs (98 to 101 atoms): 1,023 to 2,465 s each on 16 vCPUs (AMD EPYC, Intel Xeon).", "r²SCAN+rVV10 force constants in VASP, 4 runs (98 to 101 atoms): 613 to 880 s each on 16 vCPUs (AMD EPYC, Intel Xeon).", "r²SCAN+rVV10 elastic constants in VASP, 6 runs (98 to 101 atoms): 1,000 to 1,740 s each on 16 vCPUs (AMD EPYC, Intel Xeon).", "HSE06 levels in VASP, 4 runs (98 to 101 atoms): 261 to 332 s each on 16 vCPUs (AMD EPYC, Intel Xeon).", "r²SCAN optical spectrum in VASP, 4 runs (98 to 101 atoms): 524 to 811 s each on 16 vCPUs (AMD EPYC, Intel Xeon)."]}